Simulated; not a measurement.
{"material": "amorphous SiO₂/largely crystalline HfO₂ with an oxide layer of 75% Ag and 25% Mo", "family": "dipole layers between amorphous silica and largely crystalline hafnia", "design": {"dopant": "Mo", "codopant": "Ag", "share": 75}, "added_cations_1e14_per_cm2": {"Ag": 5.44, "Mo": 1.81}, "method": "Learned potentials made this structure. NEP89 quenched the two films, and PET-MAD relaxed them, and then, with every mass set to 25 u, melted the middle of the stack at 5000 K, held it at 3200 K for 4.5 ps, cooled it to 1400 K in 9 ps and then to 100 K, and relaxed it. r²SCAN at 500 eV (PAW, Γ point, dipole correction) then relaxed it for up to 12 steps, towards 0.12 eV/Å. Atoms tagged 0 stayed where the potentials put them, and those tagged 2 moved as one body. The undoped stacks' and crystalline oxides' values were calculated beforehand in the DFT code, with the same PAW files. A threshold shift is the vacuum step of a blank, which is the same stack with a layer of HfO₂, less this stack's.", "check_against_measurements": "This method missed its check: for six elements, differences between mean shifts were 0.32 V off, where 0.25 was allowed and predicting no change gives 0.44. That supports a large change's direction, and not its size. The other quantities are unchecked. No measured shift was compared for Ag. No measured shift was compared for Mo.", "limits": "There is no silicon channel, gate metal or fixed charge, and the layer was put at the interface by hand. The potentials have no explicit long-range electrostatics. PET-MAD's energies favour large dipoles more than r²SCAN's do, so it probably exaggerates differences between layers. The slab's free faces can set its gap. The melt's height is fixed by an assumed volume for each oxide, which the added thickness mostly repeats.", "note": "This is one small glass. Its step scatters from glass to glass by 0.6 to 1.2 V, depending on the layer, so only the mean of many is a prediction. A state's shares are as the DFT code divides it among the atoms, and another division would give other shares.", "zero_of_the_shifts": "The blank only adds HfO₂ to HfO₂, which should shift nothing, yet its vacuum step lies 0.26 ± 0.05 V from that of the stack with no layer, for an unknown cause. So the zero of these shifts is unsure by about that much, and those from the blank were mostly more negative than the measured ones.", "threshold_shift_of_all_cells_V": {"mean": -0.892, "standard_error": 0.084, "cells": 124, "mean_from_the_stack_with_no_layer": -0.617}, "r2SCAN": {"vacuum_step_hafnia_less_silica_eV": 0.056, "slab_gap_eV": 2.261, "highest_filled_state_shares": {"Si": 0.01, "O": 0.48, "Hf": 0.02, "Mo": 0.01, "Ag": 0.48}, "lowest_empty_state_shares": {"Si": 0.23, "O": 0.45, "Hf": 0.05, "Mo": 0.01, "Ag": 0.27}, "threshold_shift_V": -1.834, "largest_force_left_eV_per_angstrom": 0.073, "dopants": {"Ag": {"effective_coordination_number": 2.98, "oxygen_bond_angstrom": 2.267, "share_of_its_oxygens_on_Si": 0.13, "share_of_its_oxygens_on_Hf": 0.73}, "Mo": {"effective_coordination_number": 3.74, "oxygen_bond_angstrom": 1.766, "share_of_its_oxygens_on_Si": 0.0, "share_of_its_oxygens_on_Hf": 0.62}}, "Si_O_Si_bridges": 45, "oxygens_on_one_Si": 5, "O_O_bonds": 0}, "structure_from_the_learned_potentials": {"cell_angstrom": [10.5, 10.5, 29.0], "elements": "Si O O Si O O O O O O O O O O Si O O O O Si O Si O Si O O O Si O O Si O Si Si O O O O O Si O O Si Si Si Si Si O O O O O O Si Si O O O Si Si Si Si O O O O O O Si Si O O O O O Hf O O Hf Hf O O O Hf Hf O Hf O Hf O O Hf O O O O O O O O O O Hf Hf O Hf O Hf Hf Hf O O Hf O O O O O O O O Hf O O O O O O Hf O O Hf O Hf Hf O Hf O Hf Hf Hf O O O O O O O Mo Mo Ag O Ag Ag O Ag Ag O O O Ag", "tags": "01100000110010110111111101010010011001101110101111100110110000110000011012222112121222122211122222122121112111112111221112112121122211112221212211111111111111111", "positions_angstrom": [[5.218, 5.362, 7.909], [0.91, 5.465, 11.846], [7.848, 3.859, 9.165], [4.324, 3.213, 6.02], [1.137, 1.319, 5.836], [6.629, 0.207, 6.038], [0.399, 10.289, 7.99], [4.559, 6.758, 7.35], [2.114, 3.729, 10.222], [1.176, 1.287, 10.072], [2.836, 3.386, 5.378], [2.194, 7.564, 6.566], [1.029, 9.065, 9.992], [7.838, 1.337, 8.156], [1.274, 2.726, 9.288], [8.795, 5.258, 12.599], [4.456, 1.588, 6.149], [8.982, 8.96, 9.63], [5.81, 6.82, 11.731], [6.603, 1.773, 14.627], [5.418, 5.408, 9.499], [4.539, 9.684, 9.263], [3.838, 0.192, 10.252], [5.867, 2.432, 11.987], [0.028, 6.51, 5.417], [10.017, 10.233, 11.661], [10.154, 7.907, 7.571], [9.859, 5.958, 11.676], [5.563, 3.87, 5.144], [4.366, 4.037, 7.442], [1.02, 10.411, 10.972], [4.326, 9.26, 6.197], [7.028, 4.199, 5.846], [9.35, 4.591, 8.943], [9.778, 7.598, 11.818], [3.38, 8.829, 8.562], [7.637, 2.713, 6.054], [5.656, 8.734, 9.931], [4.516, 1.545, 12.236], [1.472, 2.885, 6.114], [3.509, 5.632, 11.3], [7.491, 8.943, 11.823], [5.962, 8.447, 11.506], [0.607, 7.782, 6.248], [2.264, 4.599, 11.628], [0.201, 0.11, 6.369], [9.055, 8.933, 11.286], [5.619, 4.034, 11.761], [10.061, 9.391, 17.607], [2.178, 7.206, 18.012], [4.825, 9.36, 12.306], [1.792, 2.91, 7.706], [9.182, 0.542, 6.057], [5.092, 5.461, 11.104], [7.436, 2.356, 9.297], [9.522, 5.233, 7.467], [6.508, 1.918, 10.47], [10.114, 2.199, 13.68], [10.381, 8.952, 8.803], [7.81, 1.194, 6.554], [5.103, 0.162, 6.59], [3.623, 8.076, 7.136], [9.545, 5.708, 10.045], [10.223, 3.243, 9.17], [5.194, 0.178, 8.198], [0.514, 9.245, 5.533], [6.644, 5.122, 7.141], [0.252, 3.848, 5.641], [9.777, 5.136, 5.88], [3.839, 0.119, 11.854], [2.716, 3.707, 12.86], [8.309, 4.967, 5.158], [0.044, 9.869, 20.221], [5.42, 8.611, 22.031], [5.421, 5.892, 21.847], [1.923, 7.146, 23.429], [1.922, 5.893, 21.847], [5.82, 2.433, 18.961], [8.908, 5.754, 19.755], [5.418, 1.891, 23.42], [7.164, 10.134, 20.144], [3.668, 0.598, 23.785], [2.076, 9.836, 18.116], [7.169, 9.729, 22.317], [0.17, 4.484, 22.335], [1.917, 3.366, 22.038], [4.937, 6.477, 16.372], [7.166, 3.038, 23.854], [8.917, 1.891, 23.423], [8.92, 3.369, 22.042], [3.534, 2.922, 16.687], [1.736, 0.504, 19.685], [5.204, 5.125, 17.953], [7.169, 8.293, 23.851], [1.913, 0.642, 21.834], [8.924, 5.897, 21.853], [8.916, 0.644, 21.834], [1.922, 8.613, 22.031], [7.801, 2.306, 15.546], [0.167, 3.038, 23.856], [5.418, 0.64, 21.833], [4.167, 8.385, 16.261], [3.67, 4.481, 22.327], [3.691, 8.649, 18.492], [3.752, 7.191, 19.966], [5.644, 6.232, 19.698], [3.671, 8.294, 23.85], [2.13, 5.916, 19.711], [3.504, 3.525, 14.755], [6.118, 9.281, 16.48], [7.108, 4.795, 20.212], [3.725, 4.685, 20.188], [5.42, 7.145, 23.43], [7.688, 9.298, 17.608], [5.054, 10.23, 17.956], [2.246, 1.587, 14.674], [7.166, 0.596, 23.79], [3.673, 5.849, 23.802], [5.475, 7.606, 18.148], [9.093, 4.542, 18.098], [3.379, 1.774, 19.496], [3.671, 9.729, 22.313], [0.264, 4.772, 20.15], [2.23, 10.402, 12.114], [7.171, 5.85, 23.807], [1.37, 8.737, 15.591], [8.921, 8.616, 22.039], [3.689, 9.867, 20.2], [8.81, 8.933, 19.281], [5.42, 3.365, 22.036], [0.178, 5.85, 23.81], [1.916, 1.891, 23.422], [2.077, 4.468, 18.274], [4.029, 3.395, 18.466], [5.34, 0.684, 19.701], [5.294, 2.729, 14.6], [0.172, 9.731, 22.315], [0.165, 0.596, 23.79], [8.923, 7.148, 23.435], [0.329, 3.541, 18.214], [7.169, 4.483, 22.332], [6.583, 7.284, 15.603], [3.668, 3.039, 23.851], [0.175, 8.294, 23.849], [10.091, 7.302, 19.264], [0.032, 2.202, 16.681], [1.287, 4.102, 15.099], [4.037, 5.395, 15.061], [0.73, 8.134, 17.055], [0.693, 2.458, 14.956], [7.315, 3.054, 17.526], [7.521, 7.286, 19.696], [8.636, 1.586, 19.766], [3.132, 10.204, 15.324], [6.994, 1.9, 13.0], [8.741, 0.663, 16.776], [8.211, 5.906, 16.519], [0.401, 1.997, 19.38], [6.241, 0.223, 15.101], [10.288, 6.787, 16.513], [7.585, 6.327, 13.899]]}, "structure_after_r2SCAN": {"cell_angstrom": [10.5, 10.5, 29.0], "elements": "Si O O Si O O O O O O O O O O Si O O O O Si O Si O Si O O O Si O O Si O Si Si O O O O O Si O O Si Si Si Si Si O O O O O O Si Si O O O Si Si Si Si O O O O O O Si Si O O O O O Hf O O Hf Hf O O O Hf Hf O Hf O Hf O O Hf O O O O O O O O O O Hf Hf O Hf O Hf Hf Hf O O Hf O O O O O O O O Hf O O O O O O Hf O O Hf O Hf Hf O Hf O Hf Hf Hf O O O O O O O Mo Mo Ag O Ag Ag O Ag Ag O O O Ag", "tags": "01100000110010110111111101010010011001101110101111100110110000110000011012222112121222122211122222122121112111112111221112112121122211112221212211111111111111111", "positions_angstrom": [[5.218, 5.362, 7.909], [0.852, 5.545, 11.744], [7.83, 3.845, 9.126], [4.324, 3.213, 6.02], [1.137, 1.319, 5.836], [6.629, 0.207, 6.038], [0.399, 10.289, 7.99], [4.559, 6.758, 7.35], [2.111, 3.804, 10.161], [1.165, 1.329, 10.06], [2.836, 3.386, 5.378], [2.194, 7.564, 6.566], [1.022, 9.095, 9.994], [7.838, 1.337, 8.156], [1.262, 2.768, 9.285], [8.732, 5.43, 12.636], [4.456, 1.588, 6.149], [8.968, 9.008, 9.602], [5.773, 6.888, 11.724], [6.476, 2.126, 14.602], [5.441, 5.464, 9.481], [4.521, 9.704, 9.266], [3.808, 0.212, 10.243], [5.779, 2.538, 11.965], [0.028, 6.51, 5.417], [9.989, 10.304, 11.627], [10.154, 7.907, 7.571], [9.799, 6.04, 11.66], [5.563, 3.87, 5.144], [4.366, 4.037, 7.442], [1.002, 10.456, 10.962], [4.326, 9.26, 6.197], [7.028, 4.199, 5.846], [9.314, 4.61, 8.95], [9.776, 7.68, 11.766], [3.38, 8.829, 8.562], [7.637, 2.713, 6.054], [5.648, 8.774, 9.932], [4.46, 1.608, 12.21], [1.472, 2.885, 6.114], [3.455, 5.778, 11.16], [7.474, 9.007, 11.806], [5.943, 8.508, 11.509], [0.607, 7.782, 6.248], [2.231, 4.732, 11.525], [0.201, 0.11, 6.369], [9.03, 9.002, 11.261], [5.523, 4.125, 11.699], [9.806, 9.935, 17.582], [1.851, 7.733, 17.957], [4.813, 9.426, 12.299], [1.792, 2.91, 7.706], [9.182, 0.542, 6.057], [5.042, 5.558, 11.063], [7.41, 2.349, 9.302], [9.522, 5.233, 7.467], [6.447, 1.972, 10.463], [9.973, 2.708, 13.543], [10.381, 8.952, 8.803], [7.81, 1.194, 6.554], [5.103, 0.162, 6.59], [3.623, 8.076, 7.136], [9.433, 5.746, 10.042], [10.218, 3.289, 9.175], [5.194, 0.178, 8.198], [0.514, 9.245, 5.533], [6.644, 5.122, 7.141], [0.252, 3.848, 5.641], [9.777, 5.136, 5.88], [3.811, 0.171, 11.849], [2.717, 3.87, 12.754], [8.309, 4.967, 5.158], [-0.217, 10.387, 20.162], [5.127, 9.162, 21.968], [5.128, 6.443, 21.784], [1.63, 7.697, 23.366], [1.629, 6.444, 21.784], [5.53, 2.96, 18.932], [8.609, 6.279, 19.707], [5.125, 2.442, 23.357], [6.874, 10.646, 20.084], [3.375, 1.149, 23.722], [1.829, 10.375, 18.014], [6.876, 10.28, 22.254], [-0.123, 5.034, 22.272], [1.624, 3.917, 21.975], [4.666, 6.93, 16.289], [6.873, 3.589, 23.792], [8.624, 2.442, 23.36], [8.626, 3.92, 21.979], [3.35, 3.409, 16.626], [1.458, 1.01, 19.608], [4.904, 5.631, 17.906], [6.876, 8.844, 23.788], [1.62, 1.193, 21.771], [8.631, 6.448, 21.79], [8.623, 1.195, 21.771], [1.629, 9.164, 21.968], [7.622, 2.762, 15.517], [-0.126, 3.588, 23.793], [5.125, 1.191, 21.77], [3.897, 8.832, 16.176], [3.376, 5.032, 22.264], [3.406, 9.159, 18.417], [3.458, 7.711, 19.887], [5.36, 6.757, 19.638], [3.378, 8.845, 23.787], [1.836, 6.441, 19.647], [3.4, 3.916, 14.695], [5.879, 9.694, 16.475], [6.81, 5.323, 20.146], [3.427, 5.213, 20.13], [5.128, 7.696, 23.367], [7.445, 9.749, 17.574], [4.803, 10.711, 17.896], [2.02, 2.03, 14.667], [6.873, 1.147, 23.727], [3.38, 6.4, 23.739], [5.206, 8.111, 18.071], [8.79, 5.064, 18.051], [3.098, 2.285, 19.434], [3.378, 10.28, 22.25], [-0.022, 5.3, 20.088], [2.203, 10.446, 12.106], [6.878, 6.4, 23.744], [1.039, 9.235, 15.507], [8.628, 9.166, 21.976], [3.401, 10.381, 20.128], [8.532, 9.448, 19.26], [5.127, 3.916, 21.973], [-0.115, 6.401, 23.747], [1.623, 2.442, 23.359], [1.793, 4.985, 18.2], [3.744, 3.91, 18.435], [5.05, 1.195, 19.636], [5.146, 3.041, 14.467], [-0.122, 10.282, 22.252], [-0.128, 1.147, 23.728], [8.63, 7.699, 23.372], [0.036, 4.079, 18.175], [6.876, 5.034, 22.269], [6.339, 7.699, 15.538], [3.374, 3.59, 23.788], [-0.118, 8.845, 23.786], [9.798, 7.821, 19.209], [-0.185, 2.887, 16.544], [1.219, 4.628, 14.842], [3.979, 5.784, 14.902], [0.416, 8.646, 16.984], [0.526, 3.016, 14.833], [6.997, 3.505, 17.453], [7.226, 7.81, 19.667], [8.354, 2.103, 19.657], [2.866, 10.678, 15.374], [6.928, 2.11, 12.993], [8.572, 1.176, 16.775], [7.841, 6.436, 16.599], [0.13, 2.496, 19.275], [6.103, 0.604, 15.094], [9.946, 7.314, 16.452], [7.488, 6.548, 13.909]]}, "run_times": ["melt and quench of 2 cells with the learned potential PET-MAD, 64 runs (161 atoms): 1,907 to 6,423 s each on 4 vCPUs (AMD EPYC, Intel Xeon).", "r²SCAN relaxation, 124 runs (161 atoms): 119 to 1,151 s each on 16 vCPUs (AMD EPYC, Intel Xeon).", "HSE06 single point, 4 runs (161 atoms): 482 to 932 s each on 16 vCPUs (AMD EPYC, Intel Xeon)."]}